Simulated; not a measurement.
{"formula": "Be2Si2As3P", "space_group": "C2", "property": "elastic stiffness", "method": {"name": "r²SCAN, from the stresses under strains of about 1% with the atoms relaxed, at 0 K", "program": "dft", "known_error": "In our tests of r²SCAN on semiconductors and insulators without moments, the bulk modulus was typically 6% from the measured one (167 crystals), and the shear modulus 4%, mostly too high (57)."}, "notes": ["The constants are the independent ones, in Voigt's notation, with x along a and y in the plane of a and b.", "The first three moduli are a polycrystal's, as Hill's means of Reuss's and Voigt's bounds, and they give the sound speeds and the Debye temperature. The hydrostatic bulk modulus is a single crystal's, in the limit of zero pressure. The minimum conductivity is Cahill's estimate of what vibrations alone would carry in the same solid fully disordered, at high temperature, and isn't the crystal's.", "An elastically stable crystal can still have unstable vibrations.", "The remaining notes are on the crystal's structure and ground state.", "The gap in r²SCAN is typically 20 to 30% too narrow, by our tests."], "structure": {"cell": {"a": 11.766, "b": 5.283, "c": 5.275, "beta": 116.52}, "sites": [["Be", "4c", 0.1219, 0, 0.8638], ["Si", "4c", 0.1232, 0.5138, 0.379], ["As", "2a", 0, 0.2419, 0], ["As", "4c", 0.25, 0.2577, 0.7682], ["P", "2b", 0, 0.7697, 0.5]], "relaxed_in": "r²SCAN", "starting_structure": "a calculated one from the Open Quantum Materials Database"}, "values": {"bulk_modulus_GPa": 87.7, "shear_modulus_GPa": 67.0, "young_modulus_GPa": 160, "poisson_ratio": 0.2, "elastically_stable": true, "elastic_constants_GPa": {"C11": 177, "C12": 53.7, "C13": 34.9, "C22": 153, "C23": 54.2, "C33": 174, "C44": 80.8, "C55": 61.5, "C66": 81.2, "C15": -14.9, "C25": 0.8, "C35": 15.1, "C46": 0.4}, "density_g_per_cm3": 3.73, "hydrostatic_bulk_modulus_GPa": 87.7, "bulk_modulus_bounds_GPa": [87.7, 87.7], "shear_modulus_bounds_GPa": [65.1, 68.8], "universal_anisotropy_index": 0.28, "bulk_over_shear_modulus": 1.31, "young_moduli_along_x_y_z_GPa": [152, 126, 148], "linear_compressibilities_along_x_y_z_per_TPa": [3.71, 3.87, 3.81], "longitudinal_sound_speed_km_per_s": 6.89, "transverse_sound_speed_km_per_s": 4.23, "mean_sound_speed_km_per_s": 4.67, "debye_temperature_K": 528, "minimum_lattice_thermal_conductivity_W_per_m_K": 1.2}, "ground_state": {"method": "r²SCAN", "program": "dft", "energy_above_hull_meV_per_atom": 4, "magnetic_order": "none"}, "run_times": {"this_property": ["r²SCAN relaxation in a fixed cell for the elastic constants, 8 runs (8 atoms, 128 k-points): from 10 s to 65 s (both of those: 4 steps) on 16 vCPUs, summing to 2.6 min."]}}